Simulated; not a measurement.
{"series": "CHCHCHCHCHC* → CHCCHCHCHC* + H*, on the clean faces of conductors", "what_changes": "the face", "about": "These values are gathered from the members' own records, and the series may have further members that aren't given here. A pair of members is compared in the methods that have both. The methods disagree on it if two put it in opposite orders, each by more than any stated margin, and it's otherwise too close to tell if one is within that margin. Signs are counted likewise. A percentage is null where the mean size is within the margin. Agreement between methods doesn't show that they're right.", "quantities": [{"quantity": "the reaction's energy, in eV", "methods_and_checks": ["Plane-wave PAW DFT. rev-vdW-DF2 made the structures and vibrations, from starts that learned potentials proposed, and r²SCAN+rVV10, optB88-vdW and RPBE are single points on those structures. optB88-vdW is close kin to rev-vdW-DF2, so their agreement shows little, and RPBE has no dispersion, so it binds large fragments too weakly. A star marks what is adsorbed. Each fragment is alone in its cell on a clean face, where a film that grows is crowded and rough. Energies are electronic, with no zero-point energy unless they say so. Against 9 binding energies of H, O and small molecules on Ru, Rh and Ir, derived from measurements, the mean absolute error was 0.33 eV (29% of the mean size) in rev-vdW-DF2, 0.49 (43%) in r²SCAN+rVV10, 0.33 (29%) in optB88-vdW and 0.29 (25%) in RPBE. In rev-vdW-DF2, all of them were too strong. RPBE's error is mostly that of NH₃ and two alkanes, which it binds too weakly or not at all. In rev-vdW-DF2, 7 differences between them of over 0.2 eV (0.61 on average) were 25% off, and 100% had the right sign. So rev-vdW-DF2 missed our pass mark (0.2 eV and 25%, with differences under 50% off and 85% right in sign). Trends between faces are barely tested. No measured case had a halogen, a precursor or a large ligand, or was on Mo or a compound."], "members": [{"member": "CsCl-type RuSi(110)", "rev-vdW-DF2": 0.11, "r²SCAN+rVV10": 0.2, "optB88-vdW": 0.09, "RPBE": 0.0}, {"member": "Pt(111)", "rev-vdW-DF2": -0.12, "r²SCAN+rVV10": -0.04, "optB88-vdW": -0.2, "RPBE": -0.43}, {"member": "RuAl(110)", "rev-vdW-DF2": -0.54, "r²SCAN+rVV10": -0.6, "optB88-vdW": -0.61, "RPBE": -0.63}], "agreement": {"margin": 0.05, "all methods but RPBE": {"on_each_member's_sign": {"agree": 2, "disagree": 0, "too_close_to_tell": 1}, "on_each_pair's_order": {"agree": 3, "disagree": 0}}, "all methods": {"on_each_member's_sign": {"agree": 1, "disagree": 0, "too_close_to_tell": 2}, "on_each_pair's_order": {"agree": 3, "disagree": 0}}, "r²SCAN+rVV10 against rev-vdW-DF2": {"on_each_member's_sign": {"agree": 2, "disagree": 0, "too_close_to_tell": 1}, "on_each_pair's_order": {"agree": 3, "disagree": 0}, "mean_difference": 0.0367, "mean_absolute_difference_as_percent_of_the_mean_size": 29.9, "mean_absolute_difference_in_changes_between_members_as_percent_of_their_mean_size": 23.1}, "optB88-vdW against rev-vdW-DF2": {"on_each_member's_sign": {"agree": 3, "disagree": 0}, "on_each_pair's_order": {"agree": 3, "disagree": 0}, "mean_difference": -0.0567, "mean_absolute_difference_as_percent_of_the_mean_size": 22.1, "mean_absolute_difference_in_changes_between_members_as_percent_of_their_mean_size": 9.2}, "RPBE against rev-vdW-DF2": {"on_each_member's_sign": {"agree": 2, "disagree": 0, "too_close_to_tell": 1}, "on_each_pair's_order": {"agree": 3, "disagree": 0}, "mean_difference": -0.17, "mean_absolute_difference_as_percent_of_the_mean_size": 66.2, "mean_absolute_difference_in_changes_between_members_as_percent_of_their_mean_size": 33.8}}}, {"quantity": "the barrier, as the rise from the reactants to the highest of them, the top and the products, in eV", "methods_and_checks": ["Plane-wave PAW DFT. rev-vdW-DF2 made the structures and vibrations, from starts that learned potentials proposed, and r²SCAN+rVV10, optB88-vdW and RPBE are single points on those structures. optB88-vdW is close kin to rev-vdW-DF2, so their agreement shows little, and RPBE has no dispersion, so it binds large fragments too weakly. A star marks what is adsorbed. Each fragment is alone in its cell on a clean face, where a film that grows is crowded and rough. Energies are electronic, with no zero-point energy unless they say so. Against 15 barriers of small molecules on Ru, Rh, Ir and NiAl, derived from measurements (three are those of functionals that match molecular beams, one of them RPBE), the mean absolute error was 0.41 eV (46% of the mean size) in rev-vdW-DF2, 0.50 (55%) in r²SCAN+rVV10, 0.35 (39%) in optB88-vdW and 0.16 (18%) in RPBE. On average rev-vdW-DF2 put the 7 from the gas 0.56 eV (77%) too low, the 5 splittings on the surface 0.29 eV (31%) too low and the 3 recombinations 0.28 eV (22%) too high. In rev-vdW-DF2, 29 differences between them of over 0.2 eV (0.87 on average) were 58% off, and 86% had the right sign. So rev-vdW-DF2 missed our pass mark (0.2 eV and 25%, with differences under 50% off and 85% right in sign). RPBE met it. Trends between faces are barely tested. No measured case had a halogen, a precursor or a large ligand, or was on Mo or a silicide."], "members": [{"member": "CsCl-type RuSi(110)", "rev-vdW-DF2": 0.92, "r²SCAN+rVV10": 1.02, "optB88-vdW": 0.96, "RPBE": 0.8}, {"member": "Pt(111)", "rev-vdW-DF2": 0.91, "r²SCAN+rVV10": 1.1, "optB88-vdW": 0.81, "RPBE": 0.62}, {"member": "RuAl(110)", "rev-vdW-DF2": 0.6, "r²SCAN+rVV10": 0.62, "optB88-vdW": 0.55, "RPBE": 0.52}], "agreement": {"margin": 0.05, "all methods but RPBE": {"on_each_member's_sign": {"agree": 3, "disagree": 0}, "on_each_pair's_order": {"agree": 2, "disagree": 1}}, "all methods": {"on_each_member's_sign": {"agree": 3, "disagree": 0}, "on_each_pair's_order": {"agree": 2, "disagree": 1}}, "r²SCAN+rVV10 against rev-vdW-DF2": {"on_each_member's_sign": {"agree": 3, "disagree": 0}, "on_each_pair's_order": {"agree": 2, "disagree": 0, "too_close_to_tell": 1}, "mean_difference": 0.103, "mean_absolute_difference_as_percent_of_the_mean_size": 12.8, "mean_absolute_difference_in_changes_between_members_as_percent_of_their_mean_size": 53.1}, "optB88-vdW against rev-vdW-DF2": {"on_each_member's_sign": {"agree": 3, "disagree": 0}, "on_each_pair's_order": {"agree": 2, "disagree": 0, "too_close_to_tell": 1}, "mean_difference": -0.0367, "mean_absolute_difference_as_percent_of_the_mean_size": 7.8, "mean_absolute_difference_in_changes_between_members_as_percent_of_their_mean_size": 43.7}, "RPBE against rev-vdW-DF2": {"on_each_member's_sign": {"agree": 3, "disagree": 0}, "on_each_pair's_order": {"agree": 2, "disagree": 0, "too_close_to_tell": 1}, "mean_difference": -0.163, "mean_absolute_difference_as_percent_of_the_mean_size": 20.2, "mean_absolute_difference_in_changes_between_members_as_percent_of_their_mean_size": 65.6}}}]}